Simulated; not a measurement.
{"material": "Fd-3m NdPt₂(110) on P-3m1 Ag₂F(10-10)", "family": "joints between two conductors", "design": {"substrate": "Ag2F", "film": "NdPt2", "fit": 1}, "method": "One abrupt interface between two stoichiometric slabs in vacuum, at 0 K, with the film strained to the substrate. Indices are on the axes of each space group's standard setting. Each crystal was relaxed beforehand in r²SCAN+rVV10 in VASP. The learned potential PET-MAD ranked its faces and endings, and with D3 chose the arrangement, and but for magnetic metals and some other magnets set the film's thinning and inner displacements and each slab's far face, which DFT holds as they are. r²SCAN+rVV10 in our DFT code (PAW, 480 eV, dipole correction) relaxed up to 6 Å on each side of the interface, and the same atoms of each slab alone, for up to three pairs of endings. The values are those of the pair with the highest work of separation less the cost of its two cuts, which is the potential's less what the bare slabs gain in DFT.", "check_against_measurements": {"summary": "The works were compared with published values for 30 pairs. The 6 pairs of solid elements, whose values rest on estimated surface energies, were 0.27 J/m² off (root mean square), but the 24 of a metal on a carbide, nitride or boride, mostly measured as liquid drops and then raised by 28% (the median by which the solid metals' calculated surface energies exceed their liquids' measured surface tensions), were 1.3 J/m² too high on average, and their differences hardly beat predicting none (1.15 against 1.26 J/m²). The work functions of 41 faces, nearly all of elements, were 0.31 eV off, and 0.11 eV too low on average. Works between other compounds, and the distance, are unchecked. About a fifth of the library was added after this comparison: most of its magnets, ordered alloys and semimetals, every crystal of over 24 atoms, and those with Pr, Nd or a noble gas.", "properties": {"work of separation": {"bar": "missed, with an error in a change of 1.18 J/m², against a bar of 0.45 and 1.44 for predicting no change", "least_change_taken_as_resolved": "1.45 J/m²"}, "contact potential": {"bar": "missed, with an error in a change of 0.41 eV, against a bar of 0.30 and 0.82 for predicting no change", "least_change_taken_as_resolved": "0.45 eV"}}}, "warnings": ["The 4f electrons of Nd are held in the core, as for a trivalent atom, by pslibrary's PAW files with an added f projector that was set by agreement with VASP.", "Nothing tests how far the two crystals would react in time, or whether this interface could be grown. Other faces, endings or oxygen contents can give very different values."], "caution": "Some of these results are doubtful; see the notes after them.", "substrate": {"formula": "Ag2F", "space_group": "P-3m1", "lattice_lengths_A": [2.97, 2.97, 5.714], "face": "(10-10)", "cells_in_the_ending": 1, "outer_planes_before_relaxing": "Ag, F at 0.9 Å, Ag at 1.7 Å, Ag at 2.6 Å", "on_the_relaxed_bare_face": "each element's outermost atom lies at a depth of 0.0 Å for F and 0.2 Å for Ag", "bare_work_function_eV": 4.98}, "film": {"formula": "NdPt2", "space_group": "Fd-3m", "lattice_lengths_A": [7.74, 7.74, 7.74], "face": "(110)", "cells_in_the_ending": 1, "outer_planes_before_relaxing": "Nd₂Pt₂, Pt₂ at 1.4 Å, Nd₂Pt₂ at 2.7 Å", "on_the_relaxed_bare_face": "each element's outermost atom lies at a depth of 0.0 Å for Nd and 0.4 Å for Pt", "note": "The lattice lengths are the unstrained crystal's, and the bare levels the strained film's.", "bare_work_function_eV": 2.99}, "fit": "2 cells of NdPt₂(110) on 5 of Ag₂F(10-10), with [1-10] along [0001], in 84.8 Å² and 135 atoms; the film is strained by +4.4% and −4.1% in the plane and +0.6% along its normal", "values": {"work_of_separation_J_per_m2": 2.75, "shortest_distance_across_A": 2.23, "contact_potential_eV": -1.99}, "standard_errors": {}, "definitions": {"work_of_separation_J_per_m2": "The energy to part the interface into two relaxed slabs, with the film still strained.", "shortest_distance_across_A": "The shortest distance between an atom of the substrate and one of the film.", "contact_potential_eV": "The film's work function less the substrate's, on the bare faces that join."}, "search": ["the learned potential PET-MAD, with D3's dispersion, relaxed 30 placings of 3 pairs of endings, and has a work of separation of 2.91 J/m² for this one", "Ag₂F ends, before relaxing and in one cell of its face, in Ag, F at 0.9 Å, Ag at 1.7 Å, Ag at 2.6 Å", "NdPt₂ ends, before relaxing and in one cell of its face, in Nd₂Pt₂, Pt₂ at 1.4 Å, Nd₂Pt₂ at 2.7 Å", "the potential has no spin, and was given La in place of Nd"], "other_endings": ["in the same DFT with NdPt₂ ending in Pt, Nd₂Pt₂ at 1.4 Å, Pt₂ at 2.7 Å (the cut goes through a plane of Pt₂, and leaves it partly filled, with Pt), which ranks 0.29 J/m² behind: contact potential −1.05 eV and work of separation 2.39 J/m², with a bare work function of 3.92 eV for NdPt₂ and Nd–F nearest across (its joined cell's furthest atom, of F, moved 2.10 Å; less sure, for a rearranged joined cell, the start of a reaction or of mixing and a slab that may have changed form)", "in the same DFT with NdPt₂ ending in Pt₂, Nd₂Pt₂ at 1.4 Å, Pt₂ at 2.7 Å, which ranks 0.38 J/m² behind: contact potential −1.33 eV and work of separation 2.34 J/m², with a bare work function of 3.64 eV for NdPt₂ and Nd–F nearest across (its joined cell's furthest atom, of Nd, moved 2.39 Å; less sure, for a rearranged joined cell, a rearranged bare slab, the start of a reaction or of mixing and a slab that may have changed form)"], "bonding": "shortest distance across 2.23 Å (Nd–F, the film's atom first); contacts within 1.17 times their covalent radii and 0.7 Å of both atoms' shortest: Nd–F 8.3 per nm² at 2.23–2.34 Å, Pt–Ag 14.1 per nm² at 2.65–3.13 Å", "structure": {"cell_A": [[0.0, 5.714, 0.0], [-14.849, 0.0, 0.0], [0.0, 0.0, 40.32]], "symbols": "Ag F Ag Ag F Ag Ag F Ag Ag F Ag Ag F Ag Ag F Ag Ag F Ag Ag F Ag Ag F Ag Ag F Ag Ag F Ag Ag F Ag Ag F Ag Ag F Ag Ag F Ag Ag F Ag Ag F Ag Ag F Ag Ag F Ag Ag F Ag Ag F Ag Ag F Ag Ag F Ag Ag F Ag Ag F Ag Pt Pt Nd Nd Pt Pt Pt Pt Nd Nd Pt Pt Pt Pt Nd Nd Pt Pt Pt Pt Nd Nd Pt Pt Pt Pt Nd Nd Pt Pt Pt Pt Nd Nd Pt Pt Pt Pt Nd Nd Pt Pt Pt Pt Nd Nd Pt Pt Pt Pt Nd Nd Pt Pt Pt Pt Nd Nd Pt Pt", "substrate_atoms": 75, "positions_from_the_learned_potential_A": [[-10.4, 1.1, 7.23], [-8.91, 5.04, 7.06], [-10.4, 3.64, 8.24], [-11.88, 1.67, 9.53], [-10.39, 5.5, 10.0], [-8.91, 3.97, 11.08], [-10.39, 1.75, 11.97], [-8.91, 0.0, 12.82], [-10.4, 3.99, 13.74], [-11.85, 1.71, 14.37], [-10.4, 5.69, 15.48], [-8.8, 4.24, 16.32], [-9.91, 2.06, 17.43], [-11.51, 4.55, 18.52], [-11.53, 1.25, 19.5], [-7.43, 1.1, 7.23], [-5.94, 5.04, 7.06], [-7.43, 3.64, 8.24], [-8.91, 1.67, 9.53], [-7.42, 5.5, 10.0], [-5.94, 3.97, 11.08], [-7.42, 1.75, 11.97], [-5.94, 0.0, 12.82], [-7.47, 4.02, 13.68], [-8.94, 1.86, 14.67], [-7.4, 0.34, 15.73], [-5.94, 4.24, 16.16], [-7.19, 2.2, 17.38], [-8.58, 0.38, 18.6], [-8.63, 3.73, 19.26], [-4.46, 1.1, 7.23], [-2.97, 5.04, 7.06], [-4.46, 3.64, 8.24], [-5.94, 1.67, 9.53], [-4.45, 5.5, 10.0], [-2.97, 3.97, 11.08], [-4.45, 1.75, 11.97], [-2.97, 0.0, 12.82], [-4.45, 4.0, 13.63], [-5.97, 1.87, 14.52], [-4.45, 0.14, 15.43], [-2.94, 4.08, 16.07], [-4.51, 2.02, 16.97], [-6.06, 5.53, 18.95], [-3.5, 1.1, 19.24], [-1.49, 1.1, 7.23], [-14.85, 5.04, 7.06], [-1.49, 3.64, 8.24], [-2.97, 1.67, 9.53], [-1.48, 5.5, 10.0], [-0.0, 3.97, 11.08], [-1.48, 1.75, 11.97], [-0.0, 0.0, 12.82], [-1.42, 3.98, 13.67], [-2.93, 1.8, 14.5], [-1.48, 0.2, 15.73], [-0.13, 4.01, 16.31], [-1.68, 1.89, 17.31], [-3.56, 4.66, 18.28], [-1.2, 3.66, 19.32], [-13.37, 1.1, 7.23], [-11.88, 5.04, 7.06], [-13.37, 3.64, 8.24], [-0.0, 1.67, 9.53], [-13.36, 5.5, 10.0], [-11.88, 3.97, 11.08], [-13.36, 1.75, 11.97], [-11.88, 0.0, 12.82], [-13.36, 3.94, 13.69], [-14.8, 1.77, 14.66], [-13.54, 5.59, 15.39], [-11.99, 3.49, 16.34], [-12.15, 0.68, 16.94], [-14.06, 5.37, 19.23], [-13.89, 2.31, 18.1], [-0.6, 3.89, 33.26], [-4.76, 1.03, 33.26], [-5.19, 3.89, 32.95], [-7.59, 1.04, 32.97], [-2.68, 2.46, 32.01], [-2.68, 5.31, 32.01], [-4.55, 1.02, 30.63], [-0.8, 3.88, 30.63], [-1.66, 1.03, 29.43], [-3.69, 3.88, 29.43], [-6.38, 5.31, 29.28], [-6.39, 2.45, 29.28], [-0.82, 3.88, 27.91], [-4.53, 1.02, 27.92], [-5.48, 3.88, 26.54], [-7.3, 1.03, 26.54], [-2.68, 2.45, 26.54], [-2.67, 5.31, 26.54], [-4.56, 1.02, 25.16], [-0.84, 3.88, 25.12], [-1.77, 1.01, 23.86], [-3.83, 3.88, 23.62], [-6.41, 5.33, 23.74], [-6.41, 2.43, 23.72], [-0.57, 3.88, 22.26], [-4.68, 0.99, 22.22], [-4.9, 3.82, 19.91], [-7.39, 0.93, 20.52], [-2.62, 2.45, 21.35], [-2.59, 5.29, 21.31], [-8.02, 3.89, 33.26], [-12.18, 1.03, 33.26], [-12.62, 3.89, 32.95], [-0.17, 1.04, 32.97], [-10.1, 2.46, 32.01], [-10.1, 5.31, 32.01], [-11.98, 1.02, 30.63], [-8.22, 3.88, 30.63], [-9.09, 1.03, 29.43], [-11.11, 3.88, 29.43], [-13.81, 5.31, 29.28], [-13.81, 2.45, 29.28], [-8.24, 3.88, 27.91], [-11.95, 1.02, 27.92], [-12.9, 3.88, 26.54], [-14.72, 1.03, 26.54], [-10.1, 2.45, 26.54], [-10.1, 5.31, 26.54], [-11.92, 1.02, 25.14], [-8.25, 3.87, 25.13], [-9.06, 1.03, 23.76], [-11.08, 3.88, 23.76], [-13.79, 5.32, 23.78], [-13.8, 2.44, 23.8], [-7.79, 3.9, 21.97], [-12.07, 1.04, 22.28], [-12.55, 4.0, 20.45], [-14.82, 1.04, 20.9], [-9.98, 2.49, 21.36], [-10.0, 5.31, 21.34]], "relaxed_positions_A": [[-10.4, 1.1, 7.23], [-8.91, 5.04, 7.06], [-10.4, 3.64, 8.24], [-11.88, 1.67, 9.53], [-10.39, 5.5, 10.0], [-8.91, 3.97, 11.08], [-10.39, 1.75, 11.97], [-8.91, 0.0, 12.82], [-10.41, 3.97, 13.73], [-11.86, 1.7, 14.38], [-10.35, 5.69, 15.45], [-8.79, 4.2, 16.36], [-9.92, 2.1, 17.58], [-11.55, 4.52, 18.53], [-11.64, 1.23, 19.53], [-7.43, 1.1, 7.23], [-5.94, 5.04, 7.06], [-7.43, 3.64, 8.24], [-8.91, 1.67, 9.53], [-7.42, 5.5, 10.0], [-5.94, 3.97, 11.08], [-7.42, 1.75, 11.97], [-5.94, 0.0, 12.82], [-7.48, 4.0, 13.67], [-8.96, 1.86, 14.74], [-7.4, 0.33, 15.76], [-5.95, 4.19, 16.13], [-7.17, 2.15, 17.42], [-8.56, 0.42, 18.68], [-8.46, 3.77, 19.27], [-4.46, 1.1, 7.23], [-2.97, 5.04, 7.06], [-4.46, 3.64, 8.24], [-5.94, 1.67, 9.53], [-4.45, 5.5, 10.0], [-2.97, 3.97, 11.08], [-4.45, 1.75, 11.97], [-2.97, 0.0, 12.82], [-4.45, 3.96, 13.63], [-5.99, 1.84, 14.52], [-4.46, 0.13, 15.39], [-2.94, 4.07, 16.05], [-4.51, 2.0, 16.93], [-6.09, 5.54, 19.01], [-3.63, 1.08, 19.24], [-1.49, 1.1, 7.23], [-14.85, 5.04, 7.06], [-1.49, 3.64, 8.24], [-2.97, 1.67, 9.53], [-1.48, 5.5, 10.0], [-0.0, 3.97, 11.08], [-1.48, 1.75, 11.97], [0.0, 0.0, 12.82], [-1.42, 3.96, 13.67], [-2.91, 1.78, 14.51], [-1.49, 0.2, 15.74], [-0.13, 4.02, 16.37], [-1.7, 1.91, 17.35], [-3.61, 4.66, 18.25], [-1.09, 3.67, 19.33], [-13.37, 1.1, 7.23], [-11.88, 5.04, 7.06], [-13.37, 3.64, 8.24], [-0.0, 1.67, 9.53], [-13.36, 5.5, 10.0], [-11.88, 3.97, 11.08], [-13.36, 1.75, 11.97], [-11.88, 0.0, 12.82], [-13.36, 3.94, 13.69], [-14.79, 1.79, 14.7], [-13.54, 5.6, 15.39], [-11.98, 3.46, 16.36], [-12.07, 0.64, 16.94], [-14.05, 5.41, 19.25], [-13.87, 2.25, 18.07], [-0.6, 3.9, 33.09], [-4.76, 1.04, 33.09], [-5.19, 3.9, 32.78], [-7.59, 1.05, 32.8], [-2.67, 2.47, 31.84], [-2.67, 5.32, 31.84], [-4.55, 1.03, 30.46], [-0.79, 3.89, 30.46], [-1.66, 1.03, 29.26], [-3.69, 3.89, 29.26], [-6.38, 5.32, 29.11], [-6.38, 2.46, 29.1], [-0.82, 3.89, 27.74], [-4.53, 1.03, 27.75], [-5.47, 3.89, 26.37], [-7.29, 1.03, 26.37], [-2.67, 2.46, 26.37], [-2.67, 5.32, 26.37], [-4.56, 1.03, 25.02], [-0.85, 3.9, 24.97], [-1.78, 1.02, 23.76], [-3.78, 3.88, 23.53], [-6.42, 5.35, 23.66], [-6.4, 2.43, 23.64], [-0.58, 3.9, 22.17], [-4.62, 1.01, 22.21], [-4.91, 3.83, 19.86], [-7.36, 0.93, 20.58], [-2.6, 2.44, 21.27], [-2.6, 5.28, 21.25], [-8.02, 3.9, 33.09], [-12.18, 1.04, 33.09], [-12.62, 3.9, 32.78], [-0.16, 1.05, 32.8], [-10.1, 2.47, 31.84], [-10.1, 5.32, 31.84], [-11.98, 1.03, 30.46], [-8.22, 3.89, 30.46], [-9.08, 1.03, 29.26], [-11.11, 3.89, 29.26], [-13.81, 5.32, 29.11], [-13.81, 2.46, 29.1], [-8.24, 3.89, 27.74], [-11.95, 1.03, 27.75], [-12.9, 3.89, 26.37], [-14.72, 1.03, 26.37], [-10.1, 2.46, 26.37], [-10.09, 5.32, 26.37], [-11.94, 1.03, 25.01], [-8.26, 3.88, 24.96], [-9.12, 1.04, 23.68], [-11.06, 3.9, 23.65], [-13.8, 5.33, 23.67], [-13.81, 2.46, 23.7], [-7.84, 3.89, 21.97], [-12.03, 1.07, 22.25], [-12.6, 4.0, 20.44], [-14.79, 1.06, 20.91], [-9.97, 2.49, 21.26], [-10.01, 5.3, 21.29]], "largest_force_eV_per_A": 0.049}, "notes_on_the_results": {"warnings": ["The joined cell has rearranged, moving an atom of Ag in Ag₂F by 3.1 Å, and another search could end elsewhere.", "In the joined cell, through much of the slab of Ag₂F, some distances between neighbours have changed by about 0.3 Å beyond any strain, so it may no longer have the structure that is named."]}, "run_times": ["structure search with the learned potential PET-MAD and D3 (135 atoms): 398 s on 16 vCPUs (AMD EPYC).", "r²SCAN+rVV10 relaxation of a slab in our DFT code, 7 runs (60 to 135 atoms): 190 to 1,624 s each on 16 vCPUs (Intel Xeon).", "r²SCAN+rVV10 single point of a slab in our DFT code, 7 runs (60 to 135 atoms): 92 to 906 s each on 16 vCPUs (Intel Xeon)."]}